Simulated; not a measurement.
{"formula": "SrLaPt", "space_group": "P4/mmm", "property": "Bader charges", "method": {"name": "r²SCAN, with Bader's analysis of the density", "program": "our DFT code", "known_error": "In our tests on over 100 crystals, our DFT code's and VASP's mean charges of an element differed by 0.01 e in the median, and by about 0.3 e at most, in perchlorates, where our DFT code's match a calculation with all the electrons."}, "notes": ["A Bader charge is not an oxidation state: in a salt it's usually smaller, and in an alloy it also counts how the atoms share the space.", "Our own script averages the atoms' charges, and gives any maximum of the density on a bond between two like atoms of a non-metal or metalloid to those atoms.", "Electrons between the atoms, as in an electride, count as an atom's unless the density has a maximum there.", "The values leave out spin–orbit coupling."], "values": {"mean_charges_e": {"Sr": 1.1, "La": 0.97, "Pt": -2.07}, "mean_basin_volumes_Å3": {"Sr": 28.9, "La": 36.6, "Pt": 41.5}}, "structure": {"cell": {"a": 4.16, "c": 6.19}, "sites": [["Sr", "1a", 0, 0, 0], ["La", "1d", 0.5, 0.5, 0.5], ["Pt", "1b", 0, 0, 0.5]], "relaxed_in": "r²SCAN", "starting_structure": "a calculated one from the Alexandria database"}, "ground_state": {"method": "r²SCAN", "program": "our DFT code", "energy_above_hull_meV_per_atom": 14, "magnetic_order": "none"}, "run_times": {"this_property": ["Our DFT code, r²SCAN single point with Bader charges (3 atoms, 2,016 k-points): 17 s on 4 vCPUs (Intel Xeon)."]}}